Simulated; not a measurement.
{"formula": "Pb5As3O9Cl", "space_group": "P6_3/m", "property": "core-level binding energy in X-ray photoemission", "of": {"line": "O 1s"}, "method": {"name": "HSE06 without the valence electrons' spin–orbit coupling, with a core electron taken out of one atom in a supercell of 72 atoms, and the valence electrons relaxed (ΔSCF)", "program": "dft", "known_error": "In our tests without moments, this calculation in HSE06 missed 25 measured lines of B to Ti by 0.45 eV on average, mostly on the low side."}, "notes": ["The hole leaves the supercell charged. The DFT code adds 0.37 eV for its periodic images, with the electrons' permittivity of 4.8 that it gives in r²SCAN.", "Counted from the valence band's top, an energy tells as much of that top as of the atom's charge, and a spectrum that is counted from the Fermi level would lie higher.", "The sites of O are numbered as the structure lists them, and a value without a site is the mean over its atoms.", "The energies are the calculation's own, with no measured line to set their scale. In the supercell, the DFT code's search for a lower state of the electrons was off. Satellites, vibrations and surfaces are left out.", "The remaining notes are on the crystal's structure and ground state.", "The gap in r²SCAN is typically 20 to 30% too narrow, by our tests.", "With spin–orbit coupling a gap in r²SCAN is usually too narrow, so it needn't be nearer the real one than the gap without."], "caution": "The crystal's structure or ground state is in some doubt; see the notes after the results.", "values": {"binding_energy_from_the_valence_band_top_eV": 527.39, "binding_energy_from_the_valence_band_top_by_site_eV": {"O1": 527.77, "O2": 527.19}, "counted_from": "the valence band's top"}, "structure": {"cell": {"a": 10.394, "c": 7.064}, "sites": [["Pb", "4f", "1/3", "2/3", 0.0105], ["Pb", "6h", 0.0387, 0.2666, 0.25], ["As", "6h", 0.0156, 0.6007, 0.25], ["O", "6h", 0.1493, 0.5365, 0.25], ["O", "12i", 0.0954, 0.7243, 0.0603], ["Cl", "2b", 0, 0, 0]], "relaxed_in": "r²SCAN", "starting_structure": "a measured one from the Crystallography Open Database"}, "ground_state": {"method": "r²SCAN", "program": "dft", "energy_above_hull_meV_per_atom": 0, "magnetic_order": "none"}, "notes_on_the_results": {"notes": ["The same calculation in plain r²SCAN gives a mean of 528.54 eV. Part of that difference is the core's own, and alike in all of the element's crystals.", "The remaining notes are on the crystal's structure and ground state.", "The ground state's band edges weren't searched for again with spin–orbit coupling, so its gap with that may be too wide."]}, "run_times": {"this_property": ["HSE06 single point (36 atoms, 16 k-points): 61 s on 16 vCPUs (AMD EPYC).", "r²SCAN DFPT permittivity and Born charges with their ground state (36 atoms, 36 k-points, further k-points of its own for the field's response): 50 s on 16 vCPUs (AMD EPYC).", "pydefect, image-charge correction: 2 s on 4 vCPUs (AMD EPYC).", "HSE06 ΔSCF core-level binding energy from a ground state and a spin-polarised core-hole run, 2 runs (72 atoms, 2×2×2 k-mesh): 36 to 81 min each on 32 vCPUs (AMD EPYC).", "r²SCAN single point (36 atoms, 16 k-points): 22 s on 4 vCPUs (AMD EPYC).", "r²SCAN ΔSCF core-level binding energy from a ground state and a spin-polarised core-hole run, 2 runs (72 atoms, 2×2×2 k-mesh): 2.8 min each on 16 vCPUs (AMD EPYC).", "Together these used 64 vCPU-hours."]}}